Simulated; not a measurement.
{"formula": "NiRuTe4", "space_group": "P2_1/c", "property": "electric field gradients and quadrupole couplings", "method": {"name": "r²SCAN", "program": "our DFT code", "known_error": "In our tests on 74 crystals, none a known magnet or with a U, 83 quadrupole couplings lay typically 10% from the measured ones, but small ones can be far off, and in four salts with nearly degenerate d orbitals Fe's Mössbauer splittings were mostly 1.6 to 3 times too large."}, "notes": ["The gradients are for atoms at rest. Vzz is the tensor's principal value of largest size. A coupling is the size of eQVzz/h, for the isotope's tabulated quadrupole moment Q (Stone, IAEA, INDC(NDS)-0833, 2021). A site's number counts its element's sites in the structure's order.", "Spin–orbit coupling is left out, which can move the gradients at and beside Te. In our tests it moved some heavy elements' by next to nothing, and Bi's in Bi₂Se₃ by over half.", "The gradient at Ni is less sure than the known error says. In our repeats of gradients over 0.3 × 10²¹ V/m² that passed our other checks, our DFT code's and VASP's sizes differed by over a quarter at 17 of 48 sites of Ni and 12 of 44 of Ir, against 4% of all others.", "The gradients are those of the magnetic state, whose order, uneven filling of the orbitals or slight distortion can give a site a gradient or an asymmetry that the structure's symmetry forbids. Where it makes a site's atoms differ, the largest is given. An NQR line leaves out the hyperfine field of that order, which would split it.", "The remaining notes are on the crystal's structure and ground state.", "r²SCAN can give a metal moments that are too large, or that the real one lacks, and can choose the wrong order."], "caution": "Some of these results are doubtful; see the notes after them.", "values": {"sites": {"Ni": {"Vzz_1e21_V_per_m2": -2.33, "asymmetry": 0.84, "Vzz_axis": "at 55° to its shortest bond (to Te)", "isotope": "61Ni", "quadrupole_coupling_size_MHz": 9.11, "highest_NQR_line_MHz": 5.07}, "Ru": {"Vzz_1e21_V_per_m2": -4.68, "asymmetry": 0.2, "isotope": "101Ru", "quadrupole_coupling_size_MHz": 52.1, "highest_NQR_line_MHz": 15.5}, "Te1": {"Vzz_1e21_V_per_m2": 39.8, "asymmetry": 0.03}, "Te2": {"Vzz_1e21_V_per_m2": 36.5, "asymmetry": 0.11}}}, "structure": {"cell": {"a": 6.482, "b": 6.491, "c": 6.48, "beta": 90.31}, "sites": [["Ni", "2a", 0, 0, 0], ["Ru", "2d", 0.5, 0, 0.5], ["Te", "4e", 0.1285, 0.1243, 0.3775], ["Te", "4e", 0.3785, 0.6287, 0.3704]], "relaxed_in": "r²SCAN", "starting_structure": "a calculated one from the Alexandria database"}, "ground_state": {"method": "r²SCAN", "program": "our DFT code", "energy_above_hull_meV_per_atom": 49, "magnetic_order": "antiferromagnetic"}, "notes_on_the_results": {"notes": ["By Löwdin's projections, Ni's d orbitals hold 8.76 electrons, and dxy + dx²−y² − (dxz + dyz)/2 − dz² is −0.08, with z along the axis of Vzz. These counts move charge from anions to cations, so they compare only between sites with like neighbours, and to about 0.03 electron. A positive imbalance makes Vzz more positive, but uneven p orbitals, which aren't counted, often outweigh it.", "At Ru, Te1 and Te2, a coarser mesh of k-points may change the gradient by up to a quarter, or by 0.04 × 10²¹ V/m² where it is small.", "Where the asymmetry is near 1, Vzz's sign and axis say little."]}, "run_times": {"this_property": ["Our DFT code, r²SCAN single point with electric field gradients, 2 runs (12 atoms, spin-polarised): 96 s (320 k-points) and 2.9 min (686 k-points) on 16 vCPUs (AMD EPYC).", "Our DFT code, r²SCAN single point (12 atoms, 320 k-points, spin-polarised): 1.8 min on 16 vCPUs (AMD EPYC).", "Together these used 1.7 vCPU-hours."]}}